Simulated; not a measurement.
{"formula": "HgHfSe2", "space_group": "R-3m", "property": "Bader charges", "method": {"name": "r²SCAN+rVV10, with Bader's analysis of the density", "program": "our DFT code", "known_error": "In our tests on over 100 crystals, our DFT code's and VASP's mean charges of an element differed by 0.01 e in the median, and by about 0.3 e at most, in perchlorates, where our DFT code's match a calculation with all the electrons."}, "notes": ["A Bader charge is not an oxidation state: in a salt it's usually smaller, and in an alloy it also counts how the atoms share the space.", "Our own script averages the atoms' charges, and gives any maximum of the density on a bond between two like atoms of a non-metal or metalloid to those atoms.", "The values leave out spin–orbit coupling.", "The remaining notes are on the crystal's structure and ground state.", "Without spin–orbit coupling, a narrow gap in r²SCAN+rVV10 of a compound of Sb, Te, Hg or Tl can be too wide as well as too narrow."], "caution": "The crystal's structure or ground state is in some doubt; see the notes after the results.", "values": {"mean_charges_e": {"Hg": 0.04, "Hf": 2.06, "Se": -1.05}, "mean_basin_volumes_Å3": {"Hg": 34.8, "Hf": 13.0, "Se": 29.6}}, "structure": {"cell": {"a": 3.715, "c": 26.867}, "sites": [["Hg", "3a", 0, 0, 0], ["Hf", "3b", 0, 0, 0.5], ["Se", "6c", 0, 0, 0.2255]], "relaxed_in": "r²SCAN+rVV10", "starting_structure": "a calculated one from the Alexandria database"}, "ground_state": {"method": "r²SCAN+rVV10", "program": "our DFT code", "energy_above_hull_meV_per_atom": 45, "magnetic_order": "none"}, "notes_on_the_results": {"notes": ["The remaining notes are on the crystal's structure and ground state.", "The crystal's relaxation began in space group C2/m with 4 atoms in the primitive cell, and ended within 0.03 Å of the higher symmetry of space group R-3m.", "The crystal's strongest bonds, judged by their lengths, formed layers before its relaxation, and now form a three-dimensional network."]}, "run_times": {"this_property": ["Our DFT code, r²SCAN+rVV10 single point with Bader charges (4 atoms, 351 k-points): 59 s on 4 vCPUs (Intel Xeon)."]}}